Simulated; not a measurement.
{"formula": "MgPt7Ge2", "space_group": "I4/mmm", "property": "surface energy and work function", "of": {"face": "(1 0 1)", "terminations": ["Pt, with Mg at 0.39 Å beneath it as cut", "Pt, with Ge at 0.30 Å, Pt at 0.59 Å and Pt at 0.98 Å beneath it as cut"]}, "method": {"name": "r²SCAN on a slab", "program": "dft", "known_error": "In our r²SCAN tests, work functions were 0.2 eV too low on average and up to 0.7 (37 faces of 16 crystals), and five elements' mean surface energies within 21% of measurement; compounds' are untested."}, "notes": ["The surface stress is rough: in our test on one face of a metal, it went from 0.8 to 1.9 N/m with the mesh and the thickness.", "The slab's two sides differ, so its energy and stress are their means, and any pair of numbers is in the order of the terminations.", "The slab is bare and stoichiometric. A learned potential (PET-OMat) chose its cut and starting positions, from which r²SCAN relaxed it, with its middle held. A reconstruction may have been missed, and no other thickness was tried.", "The values leave out spin–orbit coupling."], "structure": {"cell": {"a": 4.008, "c": 19.96}, "sites": [["Mg", "2a", 0, 0, 0], ["Pt", "2b", 0, 0, 0.5], ["Pt", "4d", 0, 0.5, 0.25], ["Pt", "8g", 0, 0.5, 0.0986], ["Ge", "4e", 0, 0, 0.3271]], "relaxed_in": "r²SCAN", "starting_structure": "a calculated one from the Alexandria database", "slab": {"atoms": 30, "thickness_A": 11.8, "surface_cell": {"a": 4.01, "b": 10.37, "gamma": 101.1}}}, "values": {"mean_surface_energy_J_per_m2": 1.68, "work_function_eV": [4.66, 5.2], "mean_tensile_surface_stress_averaged_over_directions_N_per_m": 1.5, "outer_atoms_move_out_from_slab_middle_A": [{"Pt": -0.13}, {"Pt": -0.33}]}, "ground_state": {"method": "r²SCAN", "program": "dft", "energy_above_hull_meV_per_atom": 0, "magnetic_order": "none"}, "notes_on_the_results": {"notes": ["The cut breaks 22.1 Pt–Pt (2.81 to 3.02 Å), 9.8 Mg–Pt (2.81 to 2.83 Å) and 9.8 Pt–Ge (2.49 to 2.53 Å) bonds per nm², for the two new faces together.", "Another cut of this face gives 1.72 J/m², as the mean of its two sides.", "Another cut of this face gives 1.76 J/m²."]}, "run_times": {"this_property": ["The learned potential PET-OMat, first guess at the structure, which DFT may not use (10 atoms): 14 s on 4 vCPUs (AMD EPYC).", "The learned potential PET-OMat, screening and relaxations of candidate slabs, 3 runs (at most 112 atoms): from 70 s (1 face) to 4.5 min (13 faces) on 16 vCPUs (AMD EPYC), summing to 6.9 min.", "r²SCAN relaxation in a fixed cell (50 atoms, 21 k-points, cell with vacuum, 5 steps): 6 s on one H100 GPU.", "r²SCAN relaxation in a fixed cell (40 atoms, 49 k-points, cell with vacuum, 5 steps): 2.2 min on 4 vCPUs (Intel Xeon 6975P-C).", "r²SCAN single point, 3 runs: from 2.6 min (50 atoms, 50 k-points, cell with vacuum) to 7.2 min (20 atoms, 700 k-points) on 4 vCPUs (Intel Xeon), summing to 13 min.", "r²SCAN single point (10 atoms, 1,550 k-points): 94 s on 16 vCPUs (AMD EPYC).", "r²SCAN relaxation in a fixed cell, 3 runs (cell with vacuum): from 51 s (30 atoms, 36 k-points, 5 steps) to 2.0 min (60 atoms, 20 k-points, 5 steps) on 16 vCPUs (AMD EPYC), summing to 4.3 min.", "r²SCAN single point, 6 runs: from 26 s (10 atoms, 1,428 k-points) to 4.6 min (60 atoms, 42 k-points, cell with vacuum) on 16 vCPUs, summing to 8.4 min.", "Together these used 6.7 vCPU-hours and 6 s of an H100.", "These runs were for 5 cuts of its faces together."]}}